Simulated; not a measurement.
{"formula": "KAgHfTe2Se", "space_group": "P2_1/m", "property": "point defect", "of": {"defect": "Sr on Ag's site"}, "method": {"name": "r²SCAN+rVV10 supercell at one k-point, searched from several starting structures in PBEsol, corrected for its size, and set against HSE06's band edges", "program": "VASP 6.6.1, with our DFT code for the band edges and the permittivity, and pydefect 0.10.1 for the correction"}, "notes": ["Only the nearest neighbours are listed, so longer bonds may be left out.", "The remaining notes are on the crystal's structure and ground state.", "r²SCAN+rVV10 puts Cu's and Ag's filled d levels too high, so such a compound's gap is typically 0.6 to 1.1 eV too narrow, and can close."], "caution": "Some of these results are doubtful; see the notes after them.", "values": {"host_band_gap_eV": 0.62, "stable_charges": [1, 0], "transition_levels": [{"charges": "+1/0", "above_valence_band_eV": 0.59, "below_conduction_band_eV": 0.03, "kind": "shallow donor"}], "formation_energy_with_fermi_level_at_valence_band_top_eV": {"+1": 2.26, "0": 2.85}, "formation_energy_with_fermi_level_in_mid_gap_eV": 2.57, "growth_for_these_energies": {"favours_the_defect": "most", "chemical_potentials_from_elements_at_0_K_eV": {"Sr": -3.31, "Ag": 0.0}, "in_equilibrium_with": ["elemental Ag", "solid KAgHfTe₃ from OQMD", "solid SrTe from the Materials Project", "solid KHf₂Se₄ from our own calculations", "solid K₂HfTe₃ from OQMD"]}}, "structure": {"cell": {"a": 8.557, "b": 4.096, "c": 10.297, "beta": 109.94}, "sites": [["K", "2e", 0.2404, 0.25, 0.2254], ["Ag", "2e", 0.4261, 0.25, 0.8989], ["Hf", "2e", 0.8219, 0.25, 0.3454], ["Te", "2e", 0.4067, 0.25, 0.6268], ["Te", "2e", 0.7803, 0.25, 0.0597], ["Se", "2e", 0.9594, 0.25, 0.627]], "relaxed_in": "r²SCAN+rVV10", "starting_structure": "a calculated one from the Open Quantum Materials Database"}, "ground_state": {"method": "r²SCAN+rVV10", "program": "our DFT code", "energy_above_hull_meV_per_atom": 0, "magnetic_order": "none"}, "notes_on_the_results": {"notes": ["Charges from +1 to −1 were calculated, in a supercell of 48 atoms whose images lie 10.9 Å apart. There, at one mean-value k-point, away from Γ, VASP relaxed ten defect structures with PBEsol, and then, with r²SCAN+rVV10, the best at each charge that the defect held. A relaxation stops, often at its first step in the second functional, once it is predicted to gain under 4 meV more in the first or 8 meV in the second, and that gain is counted. One that runs out of steps may have up to 50 meV left. The size correction (after Kumagai and Oba) uses a static permittivity of 9 to 25 by axis, from our DFT code's perturbation theory with r²SCAN. That functional gives this crystal a direct gap of only 0.35 eV, so the permittivity is a rough one, from a coarse k-mesh that avoids the points of high symmetry.", "Aligned by the mean electrostatic potential, HSE06's valence-band top lies 0.20 eV below r²SCAN+rVV10's, and its conduction-band bottom 0.16 eV above r²SCAN+rVV10's, whose gap is 0.27 eV with the supercell's settings. These values leave out spin–orbit coupling, which narrows the ground state's gap by 0.04 eV. Unless it is said below, a deep level stays put while those edges move, so its depth changes by that edge's shift.", "The level (+1/0) is shallow: no deeper state of its electron was found by a search that began in PBEsol, and a hydrogen-like model with a calculated band mass of 0.52 free-electron masses binds it by roughly 0.033 eV.", "At a charge of +1, it has 4 Te at 3.03 Å, 2 Ag at 3.05 Å and 1 Hf at 3.69 Å, where Ag had 4 Te at 2.75 to 2.92 Å, 2 Ag at 2.89 Å and 1 Hf at 3.37 Å.", "At a charge of −1 the extra electrons spread widely from each of the search's usual starting structures that settled in PBEsol, whose conduction band lies too low. So four distorted starting structures were relaxed again at a k-point where that band lies 0.08 eV higher. None gave a settled structure with those electrons localised in the gap. A DX centre isn't ruled out."], "on_the_method": {"known_error": "Twenty donors' levels were 0.15 eV from measured ones on average, but the seven deeper than 0.1 eV were 0.4 off and the worst 1.4; formation energies were 0.5 eV off for Schottky and Frenkel pairs, nearly all in halides, and a like calculation of neutral oxygen vacancies was 0.8 eV off."}}, "run_times": {"this_property": ["Our DFT code, r²SCAN single point, 2 runs (12 atoms): 18 s (32 k-points) and 43 s (120 k-points) on 4 vCPUs (Intel Xeon).", "Our DFT code, r²SCAN single point with band energies, 2 runs (12 atoms, 72 k-points): 15 s (bands at 120 k-points) and 21 s (bands at 37 k-points) on 16 vCPUs.", "Our DFT code, r²SCAN single point with band energies (12 atoms, 70 k-points, bands at 4 k-points): 27 s on 4 vCPUs (Intel Xeon).", "Our DFT code, HSE06 single point with band energies, 2 runs (12 atoms, 48 k-points): 6.0 min (bands at 3 k-points) and 6.5 min (bands at 5 k-points) on 16 vCPUs (Intel Xeon).", "Our DFT code, HSE06 single point (12 atoms, 48 k-points): 2.9 min on 16 vCPUs (Intel Xeon).", "Our DFT code, r²SCAN DFPT permittivity and Born charges with their ground state (12 atoms, 30 k-points): 5.8 min on 16 vCPUs (Intel Xeon).", "Our DFT code, r²SCAN DFPT Γ-point phonons with their ground state (12 atoms, 30 k-points): 23 min on 16 vCPUs (Intel Xeon).", "pydefect, finite-size charge corrections, 9 runs: 2 to 3 s each on 4 vCPUs, summing to 19 s.", "Its runs, timed or not, include those on the perfect crystal, and any on an element, but not those behind its hull of competing phases."]}}